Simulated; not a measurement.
{"formula": "TiO", "space_group": "C2/m", "property": "electric field gradients and quadrupole couplings", "method": {"name": "r²SCAN+U (U = 1.4 eV on Ti)", "program": "dft", "known_error": "In our tests on 74 crystals, none a known magnet or with a U, 83 quadrupole couplings lay typically 10% from the measured ones, but small ones can be far off, and in four salts with nearly degenerate d orbitals Fe's Mössbauer splittings were mostly 1.6 to 3 times too large."}, "notes": ["The gradients are for atoms at rest. Vzz is the tensor's principal value of largest size. A coupling is the size of eQVzz/h, for the isotope's tabulated quadrupole moment Q (Stone, IAEA, INDC(NDS)-0833, 2021). A site's number counts its element's sites in the structure's order.", "The gradients are those of the magnetic state, whose order, uneven filling of the orbitals or slight distortion can give a site a gradient or an asymmetry that the structure's symmetry forbids. Where it makes a site's atoms differ, the largest is given. An NQR line leaves out the hyperfine field of that order, which would split it.", "The remaining notes are on the crystal's structure and ground state.", "A real form can lie above another if it is made at high pressure or temperature. DFT can also misrank two forms, as r²SCAN puts rutile above anatase, and hcp Co above bcc.", "r²SCAN+U can choose the wrong magnetic order, or give one to a crystal that really has none.", "A U can give moments to a compound with one d electron that really has none, as it does the metal SrVO₃, and VO₂, whose ions really pair."], "caution": "Some of these results are doubtful; see the notes after them.", "structure": {"cell": {"a": 9.487, "b": 4.188, "c": 5.884, "beta": 107.88}, "sites": [["Ti", "2a", 0, 0, 0], ["Ti", "4i", 0.3375, 0, 0.6697], ["Ti", "4i", 0.3565, 0, 0.1693], ["O", "2d", 0, 0.5, 0.5], ["O", "4i", 0.1753, 0, 0.3234], ["O", "4i", 0.1778, 0, 0.8497]], "relaxed_in": "r²SCAN+U (U = 1.4 eV on Ti)", "starting_structure": "a measured one from the Crystallography Open Database"}, "values": {"sites": {"Ti1": {"Vzz_1e21_V_per_m2": -7.41, "asymmetry": 0.53, "Vzz_axis": "along b", "isotope": "49Ti", "quadrupole_coupling_size_MHz": 44.3, "highest_NQR_line_MHz": 9.21}, "Ti2": {"Vzz_1e21_V_per_m2": -4.62, "asymmetry": 0.81, "Vzz_axis": "towards a neighbouring O", "isotope": "49Ti", "quadrupole_coupling_size_MHz": 27.6, "highest_NQR_line_MHz": 5.5}, "Ti3": {"Vzz_1e21_V_per_m2": -4.47, "asymmetry": 0.06, "Vzz_axis": "towards a neighbouring O", "isotope": "49Ti", "quadrupole_coupling_size_MHz": 26.7, "highest_NQR_line_MHz": 5.72}, "O1": {"Vzz_1e21_V_per_m2": 1.93, "asymmetry": 0.94, "isotope": "17O", "quadrupole_coupling_size_MHz": 1.2, "highest_NQR_line_MHz": 0.32}, "O2": {"Vzz_1e21_V_per_m2": -1.73, "asymmetry": 0.18, "isotope": "17O", "quadrupole_coupling_size_MHz": 1.07, "highest_NQR_line_MHz": 0.319}, "O3": {"Vzz_1e21_V_per_m2": 1.4, "asymmetry": 0.64, "isotope": "17O", "quadrupole_coupling_size_MHz": 0.867, "highest_NQR_line_MHz": 0.244}}}, "ground_state": {"method": "r²SCAN+U", "program": "dft", "energy_above_hull_meV_per_atom": 19, "magnetic_order": "antiferromagnetic"}, "notes_on_the_results": {"notes": ["Where the asymmetry is near 1, Vzz's sign and axis say little.", "The remaining notes are on the crystal's structure and ground state.", "Another structure of this formula, one from the Materials Project in space group P-62m, lies 6 meV per atom below the crystal.", "The lowest calculated mixture of competing phases rests on the fitted energy of Ti, with which that metal's compounds are usually off by 0.1 eV for each of its atoms, and seldom by over 0.3. Alloys and other metal-rich compounds of Ti are left out in r²SCAN+U, and one of them might lower the mixture.", "The electrons with a U may settle in several states, and this is the lowest that a search found in this cell."]}, "run_times": {"this_property": ["r²SCAN+U single point with electric field gradients, 2 runs (20 atoms, spin-polarised): 78 s (432 k-points) and 2.6 min (864 k-points) on 16 vCPUs (Intel Xeon)."]}}